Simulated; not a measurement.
{"formula": "GaAs", "crystal": "GaAs", "space_group": "F-43m", "property": "how much a point defect lowers the lattice thermal conductivity", "of": {"defect": "Nb on Ga's site", "site": "4a (0, 0, 0)", "charge": 1, "unpaired_electrons": 1, "guest's_distance_from_that_site_in_r²SCAN_Å": 0.0, "masses_amu": {"Nb": 92.9, "Ga": 69.7}, "1e20_per_cm3_as_percent_of_the_atoms": 0.23}, "series": ["Defects on Ga's site in GaAs, at a charge of +1, as scatterers of heat", "Nb on Ga's site in GaAs, at each charge, as a scatterer of heat", "Nb on Ga's site in different crystals, at a charge of +1, as a scatterer of heat"], "method": {"programs": "VASP 6.6.1 for the forces, phono3py 4.13 for three-phonon scattering and the Boltzmann equation, FourPhonon 1.3 for four-phonon scattering, and our own scripts for the sum over the three lowest branches, isotope scattering (by Tamura's formula), relaxations, force constants and T-matrix", "steps": ["The defect's spin and starting structure were taken from a separate search of ours in VASP, among several structures. By that search's energies in r²SCAN, set against HSE06's band edges, this is its stable charge for Fermi levels from 0 to 0.29 eV above the valence-band top, in a gap of 1.36 eV.", "It was relaxed in r²SCAN in supercells of 64 and 216 sites, and from r²SCAN's structure in HSE06 and in PBEsol in 64, each at that method's own lattice constants, in a uniform background charge, with its spin held. Since one k-point can distort a defect in the small supercell, r²SCAN relaxed it there with 4 symmetric ones, and the force that one alone then leaves was taken out of the other two methods' relaxations. Its distances and stretching constants are given for the large supercell in r²SCAN, and for the small one in the other two. ", "In each of those, force constants were calculated for the guest and its first neighbours, and for any far-moved or spin-bearing atoms and their neighbours, by moves of ±0.02 Å, with symmetry used for equivalent atoms. In r²SCAN's small supercell that was done for the nearest 17 atoms, out to about the second neighbours, and every method takes the outer ones' part from there. HSE06 and PBEsol take the change from the small supercell to the large one from r²SCAN. Further out, to about 11 Å, the change in the force constants comes from the defect's strain and the pure crystal's third-order constants.", "Each phonon's rate of scattering is the T-matrix's, which holds to all orders for one defect in an endless crystal (after Mingo and others, 2010). It's averaged over the defect's orientations, multiplied by the concentration, and added to the phonon's other rates. A rate that is given for a frequency is a weighted mean over the phonons within about 12% of it, each scaled to it as the fourth power (or within about 20% and as the square, for the pure crystal's). So near a sharp resonance it can be far from the rate at that very frequency. Mass and bonds interfere, so their separate parts don't add up to the whole. A resonance here is a frequency at which one scattering channel's phase shift rises through an odd multiple of π/2, where that channel scatters as strongly as it can. It may be sharp or very broad, and is counted only if the shift goes on by at least 0.1π before it falls back. The shifts are found with the crystal's spectrum smoothed over about 0.2% of its highest frequency, so a resonance that needs a sharper feature of that spectrum, such as a flat band's edge, isn't counted. In 200 tests on coarser grids of frequencies and wavevectors, 96% gave the same result within 3%. In the others the lowest resonance moved by up to 60%, or was found on only one grid.", "The pure crystal was relaxed in each method, at 0 K and with no thermal expansion. HSE06's was relaxed in r²SCAN with the hybrid's change in the forces and stress added, as found in a supercell of 64 atoms.", "Its harmonic force constants come from moving each atom by ±0.02 Å, in r²SCAN in a supercell of 216 atoms. HSE06's and PBEsol's are those, plus the method's own difference from r²SCAN in 64 atoms. Each supercell has one k-point, away from Γ, and a cutoff of 420 eV. The host's Ga has its d shell in the PAW core. The dipoles' long-range part has VASP's Born charges in PBEsol, and the electronic permittivity in r²SCAN from our DFT code. It's multiplied by 1.01 in HSE06 and 0.88 in PBEsol, as fitted to their distant force constants.", "Its third- and fourth-order constants were fitted to the forces in small, randomly shaken supercells, in r²SCAN and in PBEsol. HSE06 has no fit of its own. It takes r²SCAN's, with the third order multiplied by 1.03, the ratio of the two methods' cubic forces in one shaken supercell.", "The conductivity is the lattice's alone, with three-phonon, four-phonon and natural isotope scattering, and is a mean over directions unless one is named. Relaxation times were summed over a mesh of 29,791 wavevectors, except in the three lowest branches, which our own script summed over 6,000 distinct ones that crowd towards Γ. There the three- and four-phonon rates are interpolated, with the three-phonon ones near Γ calculated on meshes two and four times as fine. For longer waves than were calculated, both are taken to fall as the square of the frequency. What the full solution of the Boltzmann equation adds to the relaxation times' result was taken from a mesh of 9,261 wavevectors, and the tunnelling between branches was added."], "known_error": "This method missed our pass mark against measurements at 300 K. For 11 impurities that give few free carriers, r²SCAN's added thermal resistivity is typically off by a factor of 1.6, either way, where the mark was 1.5. The worst three are off by 2.5 to 3, and the conductivity itself typically by 22%. Of 21 pairs of their samples that differ clearly, 15 are in the right order. A twelfth impurity gave no result. It's much worse for dopants that give free carriers. For five in Si, 3C-SiC and GaN, the measured added resistivity is typically four times r²SCAN's, and can be far more, probably because the carriers' own scattering is left out. So these values aren't those of a crystal with that many free carriers. The change in the force constants is cut off beyond the nearest atoms, in every method alike. Against r²SCAN's own forces for a frozen sound wave, on ten dopants, that put the bonds' part of the scattering off by about 10% in the middle of the acoustic band, and by a typical factor of 1.5 (2.7 at worst) at the lowest frequencies tested, either way. Against published calculations of 12 defects, r²SCAN's added resistivity is within 40% for nine. For three shallow dopants it's about two to four times smaller than theirs, which we haven't explained."}, "results": {"r²SCAN": {"mean_conductivity_at_300_K_without_free_carriers_W_per_m_K": {"pure": 43.2, "1e17 per cm³": 43.1, "1e18 per cm³": 42.6, "1e19 per cm³": 38.4, "1e20 per cm³": 24.5, "1e21 per cm³": 10.3}, "defects_per_cm3_that_lower_it_by": {"a tenth": 8.9e+18, "half": 1.5e+20}, "with_1e20_defects_per_cm3": {"fall_at_300_K_percent": 43, "added_thermal_resistivity_at_300_K_m_K_per_kW": 18, "conductivity_at_300_K_with_part_of_the_scattering_W_per_m_K": {"the change of mass alone": 41.0, "the change of the bonds alone": 25.0}, "other_conductivities_W_per_m_K": {"at 200 K": {"pure": 70.5, "with_defects": 33.9}, "at 400 K": {"pure": 30.7, "with_defects": 19.4}, "at 600 K": {"pure": 19.0, "with_defects": 13.7}, "with boundaries that limit free paths to 20 nm, at 300 K": {"pure": 7.19, "with_defects": 5.38}, "with boundaries that limit free paths to 100 nm, at 300 K": {"pure": 16.6, "with_defects": 10.3}, "with boundaries that limit free paths to 1000 nm, at 300 K": {"pure": 31.2, "with_defects": 16.9}}, "below_which_half_of_the_heat_is_carried_by_relaxation_times_at_300_K": {"frequency_THz": {"pure": 1.8}, "free_path_nm": {"pure": 190}}, "mean_scattering_rates_of_phonons_at_300_K_per_ns": {"0.5 THz": {"by_the_defects": 0.093, "by_their_mass_alone": 0.0012, "by_their_bonds_alone": 0.091, "in_the_pure_crystal": 2.2}, "1 THz": {"by_the_defects": 2.2, "by_their_mass_alone": 0.026, "by_their_bonds_alone": 2.1, "in_the_pure_crystal": 4.8}, "1.5 THz": {"by_the_defects": 22, "by_their_mass_alone": 0.24, "by_their_bonds_alone": 21, "in_the_pure_crystal": 9.0}, "2 THz": {"by_the_defects": 89, "by_their_mass_alone": 2.3, "by_their_bonds_alone": 74, "in_the_pure_crystal": 30}, "3 THz": {"by_the_defects": 46, "by_their_mass_alone": 3.4, "by_their_bonds_alone": 45, "in_the_pure_crystal": 49}, "4 THz": {"by_the_defects": 9.6, "by_their_mass_alone": 0.63, "by_their_bonds_alone": 7.1, "in_the_pure_crystal": 85}}}, "lowest_resonance": "none up to 4.7 THz, below which over 90% of the pure crystal's heat is carried", "the_guest's_neighbours": [{"to": "4 As", "distance_Å": 2.51, "stretching_constant_eV_per_Å2": 8.7}], "Ga's_neighbours_in_the_pure_crystal": [{"to": "4 As", "distance_Å": 2.46, "stretching_constant_eV_per_Å2": 5.9}], "principal_stiffnesses_against_moving_that_atom_alone_eV_per_Å2": {"Nb": [13.7, 13.7, 15.4], "Ga in the pure crystal": [9.6, 9.6, 9.6]}}, "HSE06": {"mean_conductivity_at_300_K_without_free_carriers_W_per_m_K": {"pure": 46.9, "1e17 per cm³": 46.9, "1e18 per cm³": 46.4, "1e19 per cm³": 42.7, "1e20 per cm³": 28.2, "1e21 per cm³": 12.0}, "defects_per_cm3_that_lower_it_by": {"a tenth": 1.1e+19, "half": 1.8e+20}, "with_1e20_defects_per_cm3": {"fall_at_300_K_percent": 40, "added_thermal_resistivity_at_300_K_m_K_per_kW": 14, "conductivity_at_300_K_with_part_of_the_scattering_W_per_m_K": {"the change of mass alone": 44.4, "the change of the bonds alone": 29.0}, "other_conductivities_W_per_m_K": {"at 200 K": {"pure": 76.5, "with_defects": 39.2}, "at 400 K": {"pure": 33.4, "with_defects": 22.2}, "at 600 K": {"pure": 20.8, "with_defects": 15.5}, "with boundaries that limit free paths to 20 nm, at 300 K": {"pure": 7.42, "with_defects": 5.66}, "with boundaries that limit free paths to 100 nm, at 300 K": {"pure": 17.3, "with_defects": 11.1}, "with boundaries that limit free paths to 1000 nm, at 300 K": {"pure": 33.3, "with_defects": 19.1}}, "below_which_half_of_the_heat_is_carried_by_relaxation_times_at_300_K": {"frequency_THz": {"pure": 1.8}, "free_path_nm": {"pure": 220}}, "mean_scattering_rates_of_phonons_at_300_K_per_ns": {"0.5 THz": {"by_the_defects": 0.062, "by_their_mass_alone": 0.0012, "by_their_bonds_alone": 0.06, "in_the_pure_crystal": 1.9}, "1 THz": {"by_the_defects": 1.3, "by_their_mass_alone": 0.024, "by_their_bonds_alone": 1.2, "in_the_pure_crystal": 4.4}, "1.5 THz": {"by_the_defects": 10, "by_their_mass_alone": 0.22, "by_their_bonds_alone": 9.3, "in_the_pure_crystal": 7.9}, "2 THz": {"by_the_defects": 78, "by_their_mass_alone": 2.1, "by_their_bonds_alone": 60, "in_the_pure_crystal": 27}, "3 THz": {"by_the_defects": 43, "by_their_mass_alone": 3.5, "by_their_bonds_alone": 42, "in_the_pure_crystal": 50}, "4 THz": {"by_the_defects": 8.2, "by_their_mass_alone": 0.59, "by_their_bonds_alone": 6.0, "in_the_pure_crystal": 70}}}, "lowest_resonance": "none up to 4.8 THz, below which over 90% of the pure crystal's heat is carried", "the_guest's_neighbours": [{"to": "4 As", "distance_Å": 2.51, "stretching_constant_eV_per_Å2": 8.8}], "Ga's_neighbours_in_the_pure_crystal": [{"to": "4 As", "distance_Å": 2.45, "stretching_constant_eV_per_Å2": 6.1}], "principal_stiffnesses_against_moving_that_atom_alone_eV_per_Å2": {"Nb": [13.6, 13.6, 15.5], "Ga in the pure crystal": [10.0, 10.0, 10.0]}}, "PBEsol": {"no_result": "Relaxed in PBEsol, in the small supercell, its highest filled level lies only 0.05 eV below the lowest empty one of that spin. Its vibrations would then mix those levels, which force constants don't describe."}}, "agreement": "At 300 K, 1e20 of these defects per cm³ lower the mean conductivity by 43% in r²SCAN and 40% in HSE06. So the methods roughly agree on the added resistivity, whose largest value is 1.24 times the smallest. Beside that of the Ga that it replaces, the guest's mean stiffness is 48% higher in r²SCAN and 43% higher in HSE06. In r²SCAN and HSE06 the change of the bonds alone scatters more than that of mass. None of them has a resonance in the range that was searched.", "structure": {"host": {"cell_in_Å": {"r²SCAN": {"a": 5.672}, "HSE06": {"a": 5.667}, "PBEsol": {"a": 5.683}}, "sites_in_r²SCAN": [["Ga", "4a", 0.0, 0.0, 0.0], ["As", "4c", 0.25, 0.25, 0.25]], "starting_structure": "a measured one from the Crystallography Open Database"}, "the_guest's_place_in_r²SCAN_as_fractions_of_the_cell": [0.0, 0.0, 0.0], "nearby_atoms_in_r²SCAN_in_Å_from_the_guest_with_x_along_a_and_y_in_the_plane_of_a_and_b": [["Nb", 0.0, 0.0, 0.0], ["As", 1.44, 1.47, 1.44], ["As", -1.44, -1.47, 1.44], ["As", -1.44, 1.47, -1.44], ["As", 1.44, -1.47, -1.44], ["Ga", -2.86, -0.03, -2.86], ["Ga", 2.86, -0.03, 2.86], ["Ga", 2.86, 0.03, -2.86], ["Ga", -2.86, 0.03, 2.86], ["Ga", 2.87, 2.88, -0.02], ["Ga", -2.87, -2.88, -0.02], ["Ga", 0.02, 2.88, -2.87], ["Ga", 0.02, -2.88, 2.87], ["Ga", 2.87, -2.88, 0.02], ["Ga", -0.02, -2.88, -2.87], ["Ga", -2.87, 2.88, 0.02], ["Ga", -0.02, 2.88, 2.87]]}, "notes": {"on all the methods": ["These values are for this defect alone, spread at random, with no clusters or precipitates. The higher concentrations may be far more than the crystal can dissolve.", "A charged defect comes with free carriers or with other defects that balance its charge, and their own scattering is left out, as is any heat that carriers conduct. For a shallow dopant, the free carriers can scatter more than the dopant does.", "The charge's pull on the ions is included only within the supercell. In 16 tests in r²SCAN, carrying it on to 11 Å by Coulomb's law typically raised the added resistivity by about 10% (from −4 to +21%), so it's probably a little low here, unless other charges screen that pull. The rates at the lowest frequencies typically rose by half, and at most nearly threefold, while some others fell. In 56 more tests it moved the lowest resonance by over 10% in about a tenth, and at most by a factor of two.", "Scattering by the defect's spin, or by its hopping between equivalent distortions, is left out.", "Spin–orbit coupling is left out.", "In r²SCAN, the added resistivity at 1e20 per cm³ changes by 1% without the finest mesh of wavevectors, by relaxation times, and by 6.7% if the second neighbours' own force constants come from the strain alone.", "In the small supercell, one k-point leaves a force of up to 0.16 eV/Å in r²SCAN on the structure that was relaxed with several. So the defect feels its periodic images strongly there, and the other methods' differences from r²SCAN are less sure.", "The pure crystal's own force constants and scattering rates were calculated once beforehand, in 113 core-hours, which the runs below leave out.", "VASP prints its BRMIX warning once in a charged cell's first, rough run, since that starts from neutral atoms' density. That one is harmless."], "on r²SCAN": ["Its highest filled level lies only 0.38 eV below the lowest empty one of that spin. The force constants are sensitive to that gap, and phonons may also scatter by exciting the electrons, which is left out.", "Left free, it lost some of the symmetry of r²SCAN's structure in the small supercell, but gained under 1 meV by that. The single k-point lacks that symmetry too and is the likely cause, so it was relaxed again with the symmetry held, and that is the structure used."]}, "run_times": ["r²SCAN relaxation in VASP, 3 runs (64 to 216 atoms): 1,412 to 3,157 s each on 32 vCPUs (AMD EPYC, Intel Xeon).", "r²SCAN relaxation in VASP (64 atoms): 189 s on 16 vCPUs (AMD EPYC).", "r²SCAN force constants in VASP (64 atoms): 2,480 s on 16 vCPUs (AMD EPYC).", "the change in the force constants, and the supercell's stability, 3 runs: 1 to 2 s each on 4 vCPUs (Intel Xeon).", "r²SCAN force constants in VASP, 2 runs (216 atoms): 3,959 to 4,147 s each on 32 vCPUs (Intel Xeon).", "the change in the force constants, matched between the supercells, 2 runs: 1 to 2 s each on 4 vCPUs (Intel Xeon).", "the T-matrix, and the Boltzmann equation in phono3py, 2 runs: 306 to 410 s each on 16 vCPUs (AMD EPYC, Intel Xeon).", "the scattering's phase shifts, for any resonances, 2 runs: 66 to 131 s each on 16 vCPUs (AMD EPYC).", "HSE06 relaxation in VASP (64 atoms): 1,298 s on 16 vCPUs (Intel Xeon).", "HSE06 single point, with the orbitals' phases, in VASP (64 atoms): 978 s on 16 vCPUs (AMD EPYC).", "HSE06 force constants in VASP, 2 runs (64 atoms): 3,852 to 4,640 s each on 16 vCPUs (Intel Xeon).", "PBEsol relaxation in VASP (64 atoms): 146 s on 16 vCPUs (Intel Xeon)."]}